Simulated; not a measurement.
{"formula": "TlGd(SeO4)2", "space_group": "P-3m1", "property": "refractive index and optical absorption", "method": {"name": "r²SCAN by independent particles, moved to HSE06's gap, without excitons, local fields, phonons or spin–orbit coupling", "program": "dft", "known_error": "We have no test on magnets, and in our tests on 54 other crystals with direct gaps over 1.2 eV, it missed the refractive index measured below the gap by 3% on average."}, "notes": ["In a magnet one shift for all transitions is crude, and those within an ion's own shell, which colour many such crystals, are missing. If p, d or f levels of Tl form a band edge, spin–orbit coupling mixes them, which can brighten a weak or forbidden transition, though not one that parity forbids. r²SCAN misplaces the f levels of Gd, so the transitions from or to them are unreliable.", "Spin–orbit coupling, which is left out, narrows the band gap by an estimated 0.07 eV, and may move the onsets by as much.", "The remaining notes are on the crystal's structure and ground state.", "The gap in r²SCAN is typically 20 to 30% too narrow, by our tests.", "r²SCAN can choose the wrong magnetic order, or give one to a crystal that really has none."], "caution": "The crystal's structure or ground state is in some doubt; see the notes after the results.", "values": {"refractive_index_at_long_wavelengths": 1.71, "electronic_permittivity": 2.92, "refractive_index_at_589_nm": 1.73, "refractive_index_at_589_nm_by_polarisation": {"across c": 1.72, "along c": 1.76}, "birefringence_at_long_wavelengths": 0.033, "birefringence_at_589_nm": 0.033, "abbe_number": 42, "onset_of_direct_absorption_at_1_per_μm_eV": 6.0, "onset_above_band_gap_eV": 0.46, "onset_of_direct_absorption_at_10_per_μm_eV": 6.19, "direct_absorption_at_589_nm_per_μm": 0, "efficiency_of_an_ideal_solar_cell_0.5_μm_thick_by_direct_absorption_percent": 0.0}, "structure": {"cell": {"a": 5.717, "c": 7.927}, "sites": [["Tl", "1a", 0, 0, 0], ["Gd", "1b", 0, 0, 0.5], ["Se", "2d", "1/3", "2/3", 0.2448], ["O", "2d", "1/3", "2/3", 0.0415], ["O", "6i", 0.178, 0.822, 0.3204]], "relaxed_in": "r²SCAN", "starting_structure": "a calculated one from the Open Quantum Materials Database"}, "ground_state": {"method": "r²SCAN", "program": "dft", "energy_above_hull_meV_per_atom": 3, "magnetic_order": "ferromagnetic", "kind_of_order_is_decided_in_this_method": false}, "notes_on_the_results": {"notes": ["Every transition is moved up by 1.13 eV, which makes the least direct gap 5.90 eV, as in HSE06. The band gap in HSE06 is 5.54 eV, and without a phonon or the flip of a spin nothing is absorbed between the two.", "The transition across r²SCAN's least direct gap, at A, is forbidden or nearly so: its Kane energy 2|p|²/m is under 0.01 eV. The first transition at that point whose mean Kane energy is 1 eV or more lies 0.27 eV higher.", "The polarisations' onsets lie close together: their spread, from where one reaches 1 per μm to where all do, is 0.04 eV.", "Up to 13 eV, the mean ε₂, smoothed by 0.1 eV, has peaks of 6.0 at 8.5 eV and 3.6 at 10.5 eV.", "The onsets share the error of HSE06's gap. In our tests on crystals other than halides to which it gave 4 to 6 eV, HSE06 missed 14 measured band gaps by 0.4 eV on average, nearly always too narrow, and 28 edges of absorption by as much, either way.", "The remaining notes are on the crystal's structure and ground state.", "The magnetic order is undecided, since the lowest states are too close to rank with confidence.", "The gap depends on the order: in r²SCAN and on the same k-points, another state, with opposed spins and no net moment, has a gap that is 0.10 eV wider."]}, "run_times": {"this_property": ["HSE06 single point with band energies (12 atoms, 36 k-points, bands at 3 k-points, spin-polarised): 26 s on 16 vCPUs (AMD EPYC).", "r²SCAN single point with independent-particle optics (12 atoms, 288 k-points, 116 bands, k·p interpolation between the k-points, spin-polarised): 27 s on 16 vCPUs (AMD EPYC).", "r²SCAN single point with independent-particle optics (12 atoms, 288 k-points, 1 k-point for the optics, 39 empty bands, spin-polarised): 18 s on 16 vCPUs (AMD EPYC).", "Together these used 19 vCPU-minutes."]}}